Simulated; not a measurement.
{"formula": "Ca2Cr2O7", "space_group": "P-1", "property": "dielectric response", "method": {"name": "PBEsol+U (U = 2.8 eV on Cr) perturbation theory, at 0 K, in its magnetic order", "program": "dft", "known_error": "In our tests of PBEsol on magnetic insulators, nearly all with a U, the electronic permittivity was typically 17% above the measured one (17 crystals, whose mean errors ran from 5 to 40%), and the static one typically 15% off, mostly too high, and at worst by about 43% (19, many measured at room temperature)."}, "notes": ["The remaining notes are on the crystal's structure and ground state.", "r²SCAN+U can choose the wrong magnetic order, or give one to a crystal that really has none."], "caution": "Some of these results are doubtful; see the notes after them.", "structure": {"cell": {"a": 6.655, "b": 6.903, "c": 6.964, "alpha": 86, "beta": 62.92, "gamma": 83.82}, "sites": [["Ca", "2i", 0.2273, 0.4222, 0.2371], ["Ca", "2i", 0.2418, 0.8399, 0.8256], ["Cr", "2i", 0.2239, 0.934, 0.349], ["Cr", "2i", 0.3055, 0.3375, 0.7309], ["O", "2i", 0.0277, 0.8946, 0.6309], ["O", "2i", 0.1429, 0.1792, 0.9186], ["O", "2i", 0.1575, 0.4502, 0.6074], ["O", "2i", 0.2374, 0.7748, 0.1827], ["O", "2i", 0.3712, 0.5066, 0.8578], ["O", "2i", 0.3919, 0.1198, 0.2517], ["O", "2i", 0.4476, 0.7911, 0.4348]], "relaxed_in": "r²SCAN+U (U = 1 eV on Cr)", "starting_structure": "a guess, made by putting other elements into another crystal's structure, and relaxing or resizing it with learned potentials"}, "values": {"static_permittivity": null, "electronic_permittivity": null, "ionic_permittivity": null, "refractive_index": null, "principal_refractive_indices": null, "birefringence": null, "reflectance_below_the_gap": null, "electronic_polarisability_Å3_per_formula_unit": null, "static_permittivity_tensor": null, "electronic_permittivity_tensor": null, "born_charges_e": null, "infrared_active_frequencies_cm-1": null, "permittivity_that_each_adds": null, "other_optical_frequencies_cm-1": null, "highest_polar_longitudinal_frequency_cm-1": null}, "ground_state": {"method": "r²SCAN+U", "program": "dft", "energy_above_hull_meV_per_atom": 55, "magnetic_order": "ferromagnetic", "kind_of_order_is_decided_in_this_method": false}, "notes_on_the_results": {"notes": ["In r²SCAN+U the gap is under 0.3 eV, so the crystal was relaxed again in PBEsol+U, with a U of 2.8 eV on Cr. These results are for that crystal, and the structure that is given is the one from which it began. The new cell is 0.9% smaller, and its gap on the k-mesh is 0.16 eV.", "The numbers that follow are only as calculated, and are too unsure to count as results. In PBEsol+U the least direct gap is only 0.29 eV, under our limit of 0.3 eV, below which the response to a field may not be converged.", "The k-mesh may be coarse for the vibrations. It wasn't refined further, since a small error in their forces would change the static permittivity by under 4%.", "Electronic permittivity ε∞, with the ions held: principal values of 4.50, 5.72 and 8.15, with a mean of 6.12. Well below the gap and above the vibrations, the mean gives a refractive index of 2.475, and the birefringence is 0.732. The least direct gap is only 0.29 eV in PBEsol+U, whose gaps are usually too narrow, so the electronic permittivity and the figures that grow with it may be too large. In our tests r²SCAN's ε∞ was 7% above measurement in GaAs, but 29% in Cu₂O, whose band edge has d states.", "Born charges in e, as means over directions, with their range over an element's sites: Ca +2.88 to +2.91, Cr +3.53 to +3.79, O −2.21 to −1.44.", "Static permittivity, with the ions free and the cell held: principal values of 13.9, 16.8 and 18.1, with a mean of 16.3. Of the 10.2 that the ions add to the mean permittivity, 1.21 comes from the vibration at 48 cm⁻¹ (kinetic energy 52% Ca, 34% O and 14% Cr), 0.89 from that at 164 cm⁻¹ (58% O, 26% Ca and 15% Cr) and 0.83 from that at 174 cm⁻¹ (53% O, 24% Cr and 23% Ca). The polar vibrations' mean frequency, weighted by what each adds and taken over inverse squares, is 117 cm⁻¹.", "Optical vibrations at Γ, without the longitudinal shift, run from 48 to 910 cm⁻¹, and number 63. The lowest optical vibration's kinetic energy is 52% Ca, 34% O and 14% Cr, and the highest one's 78% O and 22% Cr. With the field that a long polar wave brings, the highest frequency in any direction is 933 cm⁻¹, and that vibration's kinetic energy is 71% O and 28% Cr.", "The remaining notes are on the crystal's structure and ground state.", "The magnetic order is undecided, since the lowest states are too close to rank with confidence.", "The gap depends on the order: in r²SCAN+U and on the same k-points, another state, with opposed spins and no net moment, has a gap that is 0.12 eV wider.", "In our tests on oxides of tetravalent or pentavalent Cr, so narrow a gap in r²SCAN with a U was typically a quarter of HSE06's. So it may be several times too narrow, though the only one that we could set against measurement was too wide."]}, "run_times": {"this_property": ["PBEsol+U single point, 4 runs (22 atoms, spin-polarised): from 8 s (3×3×3 k-mesh, light settings) to 18 s (36 k-points) on 4 vCPUs (AMD EPYC), summing to 52 s.", "PBEsol+U single point, 2 runs (22 atoms, spin-polarised): 33 s (192 k-points) and 38 s (180 k-points) on 16 vCPUs (Intel Xeon).", "PBEsol+U search for the lowest filling of the orbitals, 2 runs (22 atoms, 12 k-points, spin-polarised, light settings): 9 s to 1.8 min each on 4 vCPUs (AMD EPYC).", "PBEsol+U relaxation (22 atoms, 72 k-points, spin-polarised, 6 steps): 46 s on 16 vCPUs (Intel Xeon).", "PBEsol+U single point with band energies, 3 runs (22 atoms, 180 k-points, spin-polarised): from 21 s (bands at 52 k-points) to 51 s (bands at 30 k-points) on 16 vCPUs, summing to 1.8 min.", "PBEsol+U DFPT Γ-point phonons, permittivity and Born charges with their ground state (22 atoms, 180 k-points, further k-points of its own for the field's response, spin-polarised): 8.9 min on 16 vCPUs (AMD EPYC).", "Together these used 3.6 vCPU-hours."]}}